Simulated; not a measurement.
{"formula": "PbTiO3", "space_group": "C2/m", "property": "effective masses", "method": {"name": "r²SCAN+rVV10 without spin–orbit coupling or phonons, as the bare bands' conductivity masses, averaged over each edge's carriers at 300 K", "program": "The DFT code and BoltzTraP2 26.3.1", "known_error": "Without spin–orbit coupling, masses in compounds of Tl, Pb, Bi, Po or At can be far off, and in our tests on two lead chalcogenides were about four times the measured ones or more."}, "notes": ["A carrier's mass is the harmonic mean over directions.", "The distance to the next band is the least at one k-point, among the states within 0.1 eV of the edge.", "Spin–orbit coupling on its heavy atoms can change the masses markedly.", "Coordinates of k are in the reciprocal axes of the conventional cell.", "The remaining notes are on the crystal's structure and ground state.", "The gap in r²SCAN+rVV10 is typically 20 to 30% too narrow, by our tests.", "With spin–orbit coupling a gap in r²SCAN+rVV10 is usually too narrow, so it needn't be nearer the real one than the gap without."], "caution": "The crystal's structure or ground state is in some doubt; see the notes after the results.", "structure": {"cell": {"a": 13.929, "b": 3.514, "c": 6.817, "beta": 113.31}, "sites": [["Pb", "4i", 0.1072, 0, 0.308], ["Ti", "4i", 0.3415, 0, 0.1669], ["O", "4i", 0.1814, 0, 0.9575], ["O", "4i", 0.3224, 0, 0.4108], ["O", "4i", 0.4804, 0, 0.2355]], "relaxed_in": "r²SCAN+rVV10", "starting_structure": "a calculated one from the Alexandria database"}, "values": {"electron_mass_mₑ": 0.66, "electron_masses_by_direction_mₑ": {"at 11° from c": 0.42, "along b": 0.62, "at 11° from the normal to the bc plane": 1.8}, "electron_mass_within_layers_mₑ": 0.83, "electron_density_of_states_mass_mₑ": 0.81, "effective_density_of_conduction_states_at_300_K_per_cm3": 1.8e+19, "conduction_bottom_at": "zone-boundary point k = (1, 0, −0.5)", "distance_to_the_next_conduction_band_eV": 0.69, "hole_mass_mₑ": 2.3, "hole_masses_by_direction_mₑ": {"along c": 1.1, "along b": 3.2, "normal to the bc plane": 14}, "hole_mass_within_layers_mₑ": 3.2, "hole_density_of_states_mass_mₑ": 4.5, "effective_density_of_valence_states_at_300_K_per_cm3": 2.4e+20, "valence_top_at": "zone-boundary point k = (0.5, 0.5, 0)", "distance_to_the_next_valence_band_eV": 0.15}, "ground_state": {"method": "r²SCAN+rVV10", "program": "dft", "energy_above_hull_meV_per_atom": 127, "magnetic_order": "none"}, "notes_on_the_results": {"notes": ["The remaining notes are on the crystal's structure and ground state.", "The crystal lies 127 meV per atom above another structure of this formula, a measured one (COD 2107521) in space group P4mm."]}, "run_times": {"this_property": ["r²SCAN+rVV10 single point with band energies, 5 runs (10 atoms, 64 k-points): from 6 s (bands at 112 k-points) to 9 s (bands at 320 k-points) on 16 vCPUs (AMD EPYC), summing to 40 s.", "BoltzTraP2, band interpolation and Boltzmann transport (10 atoms, 4 bands, 628 irreducible k-points): 8 s on 4 vCPUs (AMD EPYC).", "Together these used 11 vCPU-minutes."]}}